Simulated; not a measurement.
{"formula": "RuCuZnGa", "space_group": "F-43m", "property": "Bader charges", "method": {"name": "r²SCAN, with Bader's analysis of the density", "program": "our DFT code", "known_error": "In our tests on over 100 crystals, our DFT code's and VASP's mean charges of an element differed by 0.01 e in the median, and by about 0.3 e at most, in perchlorates, where our DFT code's match a calculation with all the electrons."}, "notes": ["A Bader charge is not an oxidation state: in a salt it's usually smaller, and in an alloy it also counts how the atoms share the space.", "Our own script averages the atoms' charges, and gives any maximum of the density on a bond between two like atoms of a non-metal or metalloid to those atoms.", "Electrons between the atoms, as in an electride, count as an atom's unless the density has a maximum there."], "structure": {"cell": {"a": 5.935}, "sites": [["Ru", "4a", 0, 0, 0], ["Cu", "4b", 0.5, 0.5, 0.5], ["Zn", "4c", 0.25, 0.25, 0.25], ["Ga", "4d", 0.75, 0.75, 0.75]], "relaxed_in": "r²SCAN", "starting_structure": "a calculated one from the Open Quantum Materials Database"}, "values": {"mean_charges_e": {"Ru": -0.69, "Cu": -0.01, "Zn": 0.33, "Ga": 0.37}, "mean_basin_volumes_Å3": {"Ru": 17.2, "Cu": 11.9, "Zn": 11.1, "Ga": 12.1}}, "ground_state": {"method": "r²SCAN", "program": "our DFT code", "energy_above_hull_meV_per_atom": 88, "magnetic_order": "none"}, "run_times": {"this_property": ["Our DFT code, r²SCAN single point with Bader charges (4 atoms, 16×16×16 k-mesh): 16 s on 4 vCPUs (Intel Xeon)."]}}